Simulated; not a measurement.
{"formula": "TiCo4Ga3", "space_group": "I4/mmm", "property": "optical response and colour of a metal", "method": {"name": "r²SCAN", "program": "dft", "known_error": "In our tests on 21 metals, its reflectance near 633 nm missed the measured one by 4 percentage points in the median, but by 19 to 28 in copper, TiN and AuAl₂, and in an earlier test by 38 in VN."}, "notes": ["The spectrum is that of independent particles, without local fields or spin–orbit coupling. The free electrons' damping isn't calculated, but taken as 0.1 eV. The transitions between bands are smeared by 0.1 eV, and their lifetimes, which would smooth peaks and dips, are left out.", "A reflectance is a flat surface's at normal incidence, and the colour is that of its mirror reflection in daylight. They and ε are means over polarisations. The film is free-standing and has that mean ε, and the sunlight is AM1.5G. The sphere is far smaller than the wavelength, and a value for a range is a mean over photon energy.", "These are the figures of the magnetic order that is given, and can change much with that order. The plasma energy and colour can be far off if the moments are false.", "The lowest plasmon is taken as the first energy at which ε₁ rises through zero with an ε₂ under 2, or under 5 if that zero is sharp. The strongest peak of energy loss can lie far higher. Over 8 eV ε₁ often grazes zero, so the plasmon can be many eV wide, and another zero could have counted. Its energy hasn't been tested against measurement.", "The remaining notes are on the crystal's structure and ground state.", "r²SCAN puts the magnetic metals Cr, Fe and Co too low in energy beside many of their compounds, so one that has been made can seem unstable, most of all where that element is among its competing phases.", "r²SCAN can give a metal moments that are too large, or that the real one lacks, and can choose the wrong order."], "structure": {"cell": {"a": 4.118, "c": 11.312}, "sites": [["Ti", "2a", 0, 0, 0], ["Co", "8g", 0, 0.5, 0.1271], ["Ga", "2b", 0, 0, 0.5], ["Ga", "4e", 0, 0, 0.2494]], "relaxed_in": "r²SCAN", "starting_structure": "a calculated one from the Alexandria database"}, "values": {"unscreened_plasma_energy_of_free_electrons_eV": 3.82, "least_unscreened_plasma_energy_over_polarisations_eV": 0.94, "polarisation_of_plasmon_and_onset": "across c", "lowest_plasmon_eV": 17.83, "interband_onset_eV": null, "reflectance_percent": {"450 nm": 52, "550 nm": 50, "633 nm": 48, "650 nm": 47}, "permittivity_at_633_nm": {"ε1": 13, "ε2": 19}, "interband_ε2": {"0.5 eV": 16, "0.75 eV": 17, "1 eV": 17, "1.25 eV": 18, "1.5 eV": 19, "2 eV": 20, "3 eV": 18, "5 eV": 9.0}, "colour_CIELAB": {"L*": 76, "a*": 0, "b*": -2, "C*": 2}, "sunlight_absorbed_by_an_opaque_piece_percent": 49, "daylight_through_a_10_nm_film_percent": 21, "width_of_hyperbolic_range_eV": 0.42, "absorption_of_a_small_sphere_in_water_um2_per_um3": {"400 to 700 nm": 10, "700 to 1350 nm": 5.3}, "mean_interband_ε2_from_800_to_2500_nm": 17}, "ground_state": {"method": "r²SCAN", "program": "dft", "energy_above_hull_meV_per_atom": 5, "magnetic_order": "antiferromagnetic"}, "notes_on_the_results": {"notes": ["The free electrons' plasma energy is 3.82 eV (4.6 across c and 0.9 along c). The plasmon is given for light polarised across c, where the crystal conducts best. That polarisation's ε₁ first rises through zero at 1.03 eV, but with an ε₂ of 14 that is too damped to count as a plasmon. The lowest zero that is sharp, or has little loss, is the plasmon at 17.83 eV.", "Up to 8 eV, the mean ε₂ of the transitions between bands has local peaks of 21 at 2.7 eV and 11 at 6.4 eV. For light polarised across c, the ε₂ of the transitions between bands is already over 1 at 0.3 eV, the lowest energy that is looked at, so no onset is given. A clear window, in which it stays under 1 just above the plasmon, is looked for only where the plasmon lies under 5 eV.", "At 633 nm, depending on the polarisation, it reflects 46% across c and 51% along c, a contrast of 4 points by the unrounded values.", "The absorption of a small sphere of it in water has no strong, clear peak between 0.5 and 5 eV, but rises to 57 μm² per μm³ by 5 eV. The sphere's plasmon needs ε₁ near −3.5 and a small ε₂.", "From 0.3 eV, the lowest energy that is looked at, to 0.72 eV the crystal is hyperbolic: ε₁ is negative for one polarisation and positive for another, and in both larger in size than ε₂. The loss matters least at 0.48 eV, where ε is −72 + 35i across c and 36 + 16i along c. Its upper end is set by the negative ε₁, and just beyond it ε is −20 + 20i across c."]}, "run_times": {"this_property": ["r²SCAN single point with independent-particle optics (8 atoms, 864 k-points, 118 bands, k·p interpolation between the k-points, spin-polarised): 3.8 min on 4 vCPUs (AMD EPYC)."]}}